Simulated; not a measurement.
{"formula": "Mo2Se3S", "space_group": "P3m1", "property": "self-trapping of a carrier as a small polaron", "of": {"carrier": "hole"}, "method": {"name": "r²SCAN+rVV10 supercell at one k-point, searched from several distortions in PBEsol, with the carrier's self-interaction avoided by taking its energy from an orbital of the distorted, neutral cell and its forces from a run with a twentieth of it", "program": "VASP 6.6.1, with our DFT code for the permittivities", "known_error": "In 34 cases in oxides and halides, of which only three were free holes, it agreed with measurement on whether a carrier traps itself."}, "notes": ["Only a few of the crystal's bonds and sites were distorted, so a trap elsewhere isn't ruled out."], "caution": "The crystal's structure or ground state is in some doubt; see the notes after the results.", "values": {"trapping_energy_eV": 0.0}, "structure": {"cell": {"a": 3.271, "c": 12.923}, "sites": [["Mo", "1a", 0, 0, 0], ["Mo", "1b", "1/3", "2/3", 0.4902], ["Se", "1a", 0, 0, 0.361], ["Se", "1a", 0, 0, 0.6193], ["Se", "1b", "1/3", "2/3", 0.8699], ["S", "1b", "1/3", "2/3", 0.117]], "relaxed_in": "r²SCAN+rVV10", "starting_structure": "a calculated one from the Open Quantum Materials Database"}, "ground_state": {"method": "r²SCAN+rVV10", "program": "our DFT code", "energy_above_hull_meV_per_atom": 7, "magnetic_order": "none"}, "notes_on_the_results": {"notes": ["The supercell has 54 atoms, and its images lie 9.8 Å apart. In that cell, at one mean-value k-point, away from Γ, VASP relaxed seven starting distortions with PBEsol, in which none bound the hole, and then the likeliest of them with r²SCAN+rVV10. In r²SCAN+rVV10, at that k-point, the undistorted cell's highest filled orbital is 69% on Mo, 15% on Se and 15% on S, counting only what lies within spheres about the atoms.", "No self-trapped hole was found. From the likeliest starting structure it spread too far to count as localised in both functionals, even when the forces that it exerts on the atoms were artificially increased. So the trapping energy is given as 0. A large polaron, wider than the cell, isn't ruled out.", "A starting distortion around a single atom was calculated for Mo, Se and S. A lower state may have been missed, since the starting structures covered one of the three sites of Se.", "The remaining notes are on the crystal's structure and ground state.", "At its size, the gap in r²SCAN+rVV10 is typically 20 to 40% too narrow, by our tests, and can be under half the real one."]}, "run_times": {"this_property": ["Our DFT code, r²SCAN single point, 2 runs (6 atoms): 4 s (98 k-points) and 7 s (432 k-points) on 4 vCPUs (AMD EPYC).", "Our DFT code, r²SCAN single point with band energies, 2 runs (6 atoms, 225 k-points): 5 s (bands at 12 k-points) and 13 s (bands at 123 k-points) on 4 vCPUs (AMD EPYC).", "Our DFT code, r²SCAN DFPT Γ-point phonons, permittivity and Born charges with their ground state (6 atoms, 225 k-points, 225-point k-mesh for the density and further k-points of its own for the field's response): 28 s on 16 vCPUs (AMD EPYC)."]}}